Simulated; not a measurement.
{"formula": "NaAg2TcCl8", "space_group": "P2/m", "property": "band gap", "method": {"name": "HSE06, without phonons or spin–orbit coupling", "program": "dft", "known_error": "In our one test on a magnet of a 4d or 5d metal HSE06's gap was about 2 eV wider than the measured one, and in 44 magnetic insulators of 3d metals it missed by 0.7 eV on average."}, "notes": ["Whether the gap is direct is judged in the zone of the magnetic cell, which is twice as large as the crystal's primitive cell and folds its bands.", "The remaining notes are on the crystal's structure and ground state.", "Without a U, r²SCAN+rVV10 can turn an insulating oxide or halide with moments into a metal.", "r²SCAN+rVV10 can give a metal moments that are too large, or that the real one lacks, and can choose the wrong order."], "structure": {"cell": {"a": 6.152, "b": 7.607, "c": 6.642, "beta": 114.67}, "sites": [["Na", "1a", 0, 0, 0], ["Ag", "2k", 0, 0.228, 0.5], ["Tc", "1b", 0, 0.5, 0], ["Cl", "2m", 0.2654, 0, 0.7569], ["Cl", "2n", 0.2106, 0.5, 0.7697], ["Cl", "4o", 0.2606, 0.2841, 0.2286]], "relaxed_in": "r²SCAN+rVV10", "starting_structure": "a calculated one from the Alexandria database"}, "values": {"band_gap_eV": 0.32, "gap_type": "direct", "least_direct_gap_eV": 0.32}, "ground_state": {"method": "r²SCAN+rVV10", "program": "dft", "energy_above_hull_meV_per_atom": 29, "band_gap_eV": 0.0, "magnetic_order": "antiferromagnetic"}, "notes_on_the_results": {"notes": ["The remaining notes are on the crystal's structure and ground state.", "The ground state's Fermi level lies about 0.2 eV below a gap of about 0.9 eV, with 2 holes between them for every 24 atoms."]}, "run_times": {"this_property": ["HSE06 single point with band energies, 3 runs (24 atoms, 30 k-points, spin-polarised): from 73 s (bands at 5 k-points) to 2.3 min (bands at 11 k-points) on 32 vCPUs (Intel Xeon), summing to 5.3 min.", "PBEsol+U single point, 6 runs (24 atoms, 6 k-points, spin-polarised): 12 to 25 s each on 4 vCPUs (Intel Xeon), summing to 1.9 min.", "PBEsol+U search for the lowest filling of the orbitals (24 atoms, 6 k-points, spin-polarised, light settings): 52 s on 4 vCPUs (Intel Xeon).", "Together these used 3.0 vCPU-hours."]}}